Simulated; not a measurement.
{"material": "R-3m Bi(01-12) on I-43d Cu₁₅Si₄(110)", "family": "joints between two conductors", "design": {"substrate": "Cu15Si4", "film": "Bi", "fit": 1}, "method": "One abrupt interface between two stoichiometric slabs in vacuum, at 0 K, with the film strained to the substrate. Indices are on the axes of each space group's standard setting. Each crystal was relaxed beforehand in r²SCAN+rVV10 in VASP. The learned potential PET-MAD ranked its faces and endings, and with D3 chose the arrangement, and but for magnetic metals and some other magnets set the film's thinning and inner displacements and each slab's far face, which DFT holds as they are. r²SCAN+rVV10 in our DFT code (PAW, 480 eV, dipole correction) relaxed up to 6 Å on each side of the interface, and the same atoms of each slab alone, for up to three pairs of endings. The values are those of the pair with the highest work of separation less the cost of its two cuts, which is the potential's less what the bare slabs gain in DFT.", "check_against_measurements": {"summary": "The works were compared with published values for 30 pairs. The 6 pairs of solid elements, whose values rest on estimated surface energies, were 0.27 J/m² off (root mean square), but the 24 of a metal on a carbide, nitride or boride, mostly measured as liquid drops and then raised by 28% (the median by which the solid metals' calculated surface energies exceed their liquids' measured surface tensions), were 1.3 J/m² too high on average, and their differences hardly beat predicting none (1.15 against 1.26 J/m²). The work functions of 41 faces, nearly all of elements, were 0.31 eV off, and 0.11 eV too low on average. Works between other compounds, and the distance, are unchecked. About a fifth of the library was added after this comparison: most of its magnets, ordered alloys and semimetals, every crystal of over 24 atoms, and those with Pr, Nd or a noble gas.", "properties": {"work of separation": {"bar": "missed, with an error in a change of 1.18 J/m², against a bar of 0.45 and 1.44 for predicting no change", "least_change_taken_as_resolved": "1.45 J/m²"}, "contact potential": {"bar": "missed, with an error in a change of 0.41 eV, against a bar of 0.30 and 0.82 for predicting no change", "least_change_taken_as_resolved": "0.45 eV"}}}, "warnings": ["So thin a slab of Bi(01-12) tends to pair its four planes into two bilayers, and then lacks the bulk's interior.", "Only those faces of Cu₁₅Si₄ that have small cells were tried, so it may have one of lower energy.", "Nothing tests how far the two crystals would react in time, or whether this interface could be grown. Other faces, endings or oxygen contents can give very different values."], "caution": "Some of these results are doubtful; see the notes after them.", "substrate": {"formula": "Cu15Si4", "space_group": "I-43d", "lattice_lengths_A": [9.591, 9.591, 9.591], "face": "(110)", "cells_in_the_ending": 1, "outer_planes_before_relaxing": "Cu₂, Cu₂ at 0.4 Å, Cu at 0.7 Å, Cu₃ at 1.1 Å", "on_the_relaxed_bare_face": "each element's outermost atom lies at a depth of 0.0 Å for Cu and 1.2 Å for Si", "bare_work_function_eV": 4.42}, "film": {"formula": "Bi", "space_group": "R-3m", "lattice_lengths_A": [4.524, 4.524, 12.052], "face": "(01-12)", "cells_in_the_ending": 1, "outer_planes_before_relaxing": "Bi₂, Bi₂ at 3.4 Å", "note": "The lattice lengths are the unstrained crystal's, and the bare levels the strained film's.", "bare_work_function_eV": 4.05}, "fit": "6 cells of Bi(01-12) on 2 of Cu₁₅Si₄(110), with [01-1-1] along [001], in 130.1 Å² and 200 atoms; the film is strained by +0.1% and −0.1% in the plane and +0.2% along its normal", "values": {"work_of_separation_J_per_m2": 1.53, "shortest_distance_across_A": 2.55, "contact_potential_eV": -0.38}, "standard_errors": {"contact_potential_eV": 0.12}, "definitions": {"work_of_separation_J_per_m2": "The energy to part the interface into two relaxed slabs, with the film still strained.", "shortest_distance_across_A": "The shortest distance between an atom of the substrate and one of the film.", "contact_potential_eV": "The film's work function less the substrate's, on the bare faces that join.", "standard_errors": "Rough allowances for tied endings, a field in a slab, charge in r²SCAN's bands or a semimetal's gap on the k-mesh. They aren't statistical, and leave out the method's own error."}, "search": ["the learned potential PET-MAD, with D3's dispersion, relaxed 48 placings of 3 pairs of endings, and has a work of separation of 1.62 J/m² for this one", "Cu₁₅Si₄ ends, before relaxing and in one cell of its face, in Cu₂, Cu₂ at 0.4 Å, Cu at 0.7 Å, Cu₃ at 1.1 Å", "Bi ends, before relaxing and in one cell of its face, in Bi₂, Bi₂ at 3.4 Å"], "other_endings": ["in the same DFT with Cu₁₅Si₄ ending in Cu, Cu₃ at 0.5 Å, Cu₂Si at 0.9 Å, Si₂ at 1.4 Å (the cut goes through a plane of Cu₂, and leaves it partly filled, with Cu), which ranks 0.31 J/m² behind: contact potential −0.43 eV and work of separation 1.25 J/m², with a bare work function of 4.48 eV for Cu₁₅Si₄ and Bi–Cu nearest across (its joined cell's furthest atom, of Bi, moved 0.53 Å)", "in the same DFT with Cu₁₅Si₄ ending in Cu₃, Cu₂Si at 0.5 Å, Si₂ at 1.0 Å, Cu₂Si at 1.5 Å, which ranks 0.36 J/m² behind: contact potential −0.57 eV and work of separation 1.17 J/m², with a bare work function of 4.61 eV for Cu₁₅Si₄ and Bi–Cu nearest across (its joined cell's furthest atom, of Bi, moved 0.51 Å)"], "bonding": "shortest distance across 2.55 Å (Bi–Cu, the film's atom first); contacts within 1.17 times their covalent radii and 0.7 Å of both atoms' shortest: Bi–Cu 27.7 per nm² at 2.55–3.25 Å", "structure": {"cell_A": [[5.538, 7.831, 0.0], [-11.075, 7.831, 0.0], [0.0, 0.0, 38.4]], "symbols": "Cu Cu Cu Si Cu Cu Si Si Cu Cu Si Cu Cu Cu Cu Cu Cu Cu Cu Cu Cu Cu Si Cu Cu Si Si Cu Cu Si Cu Cu Cu Cu Cu Cu Cu Cu Cu Cu Cu Si Cu Cu Si Si Cu Cu Si Cu Cu Cu Cu Cu Cu Cu Cu Cu Cu Cu Si Cu Cu Si Si Cu Cu Si Cu Cu Cu Cu Cu Cu Cu Cu Cu Cu Cu Si Cu Cu Si Si Cu Cu Si Cu Cu Cu Cu Cu Cu Cu Cu Cu Cu Cu Si Cu Cu Si Si Cu Cu Si Cu Cu Cu Cu Cu Cu Cu Cu Cu Cu Cu Si Cu Cu Si Si Cu Cu Si Cu Cu Cu Cu Cu Cu Cu Cu Cu Cu Cu Si Cu Cu Si Si Cu Cu Si Cu Cu Cu Cu Cu Cu Cu Cu Bi Bi Bi Bi Bi Bi Bi Bi Bi Bi Bi Bi Bi Bi Bi Bi Bi Bi Bi Bi Bi Bi Bi Bi Bi Bi Bi Bi Bi Bi Bi Bi Bi Bi Bi Bi Bi Bi Bi Bi Bi Bi Bi Bi Bi Bi Bi Bi", "substrate_atoms": 152, "positions_from_the_learned_potential_A": [[-0.66, 4.23, 7.14], [-7.58, 11.17, 7.16], [-5.22, 13.85, 7.26], [-5.84, 9.53, 7.32], [4.12, 7.81, 7.42], [1.67, 4.99, 7.61], [1.16, 2.66, 7.83], [-0.24, 6.53, 7.82], [-8.04, 8.97, 8.17], [-5.56, 11.68, 8.46], [3.82, 5.54, 8.35], [-3.81, 9.97, 8.56], [1.99, 7.31, 8.48], [-10.29, 8.19, 8.62], [0.06, 4.54, 9.39], [-8.26, 11.21, 9.48], [-2.07, 5.92, 9.67], [-5.99, 9.6, 9.74], [4.16, 7.44, 9.86], [0.08, 6.93, 10.17], [0.67, 2.36, 10.34], [2.24, 5.62, 10.35], [-4.43, 11.39, 10.67], [-6.6, 12.48, 10.75], [-8.23, 9.24, 10.97], [-10.35, 7.84, 11.19], [-6.2, 7.82, 11.26], [-4.08, 9.2, 11.59], [0.37, 4.57, 11.79], [2.52, 3.59, 11.86], [-1.87, 5.59, 12.12], [-6.22, 10.29, 12.08], [4.23, 6.85, 12.25], [0.08, 7.44, 12.59], [0.89, 1.85, 12.76], [2.08, 5.87, 12.92], [-4.09, 11.25, 13.09], [-6.86, 12.34, 13.25], [-6.03, 8.23, 13.59], [-2.08, 7.34, 13.77], [-7.95, 9.88, 13.78], [-0.24, 5.53, 14.02], [1.45, 3.82, 14.12], [-3.8, 9.02, 14.28], [3.92, 6.56, 14.61], [-5.78, 10.48, 14.6], [-5.19, 12.91, 14.98], [0.07, 7.74, 15.1], [1.14, 1.62, 15.19], [1.74, 5.96, 15.45], [-0.75, 3.46, 15.49], [-7.44, 12.1, 15.61], [-5.49, 8.43, 15.95], [-5.43, 15.12, 16.12], [-7.6, 9.78, 16.32], [-0.5, 5.78, 16.45], [1.44, 3.52, 16.62], [-5.44, 10.79, 16.93], [3.52, 6.28, 17.1], [-0.53, 1.62, 17.04], [1.12, 7.48, 17.36], [-9.35, 8.56, 17.48], [-5.4, 13.11, 17.75], [-7.58, 11.72, 17.98], [-0.64, 3.92, 18.02], [1.47, 5.34, 18.31], [-5.2, 8.62, 18.42], [-5.75, 15.36, 18.53], [-7.49, 9.46, 18.89], [-0.92, 6.17, 18.83], [1.45, 2.96, 19.01], [-5.59, 11.14, 19.33], [3.88, 5.77, 19.46], [-0.83, 1.98, 19.44], [1.03, 7.36, 19.8], [-9.68, 8.57, 20.03], [-3.43, 12.06, 7.14], [0.72, 11.17, 7.16], [-2.45, 6.02, 7.26], [2.46, 9.53, 7.32], [-4.19, 7.81, 7.42], [-6.64, 4.99, 7.61], [-1.61, 10.49, 7.83], [-8.54, 6.53, 7.82], [0.26, 8.97, 8.17], [-2.79, 3.85, 8.46], [-4.49, 5.54, 8.35], [-1.04, 2.14, 8.56], [-6.32, 7.31, 8.48], [-1.98, 8.19, 8.62], [-2.71, 12.37, 9.39], [0.04, 11.21, 9.48], [-4.84, 13.75, 9.67], [2.31, 9.6, 9.74], [-4.15, 7.44, 9.86], [-8.22, 6.93, 10.17], [-2.1, 10.19, 10.34], [-6.06, 5.62, 10.35], [-1.67, 3.56, 10.67], [-3.83, 4.65, 10.75], [0.08, 9.24, 10.97], [-2.04, 7.84, 11.19], [2.11, 7.82, 11.26], [-1.31, 1.37, 11.59], [-2.4, 12.4, 11.79], [-0.24, 11.42, 11.86], [-4.64, 13.42, 12.12], [-3.45, 2.46, 12.08], [-4.08, 6.85, 12.25], [-8.23, 7.44, 12.59], [-1.88, 9.68, 12.76], [-6.23, 5.87, 12.92], [-1.32, 3.41, 13.09], [-4.09, 4.51, 13.25], [2.28, 8.23, 13.59], [-4.85, 15.17, 13.77], [0.35, 9.88, 13.78], [-3.01, 13.36, 14.02], [-1.32, 11.65, 14.12], [-1.03, 1.19, 14.28], [-4.43, 6.56, 14.6], [-3.0, 2.65, 14.66], [-2.42, 5.12, 14.9], [-8.25, 7.73, 15.13], [-1.62, 9.44, 15.19], [-6.59, 5.94, 15.46], [-3.44, 11.28, 15.45], [-4.63, 4.31, 15.65], [2.84, 8.38, 15.98], [-2.73, 7.35, 16.08], [0.72, 9.78, 16.28], [-3.27, 13.58, 16.51], [-1.3, 11.3, 16.64], [-2.7, 2.79, 17.13], [-4.89, 6.39, 17.14], [-3.24, 9.53, 17.13], [-7.18, 7.49, 17.38], [-1.01, 8.5, 17.44], [-2.76, 5.24, 17.47], [-4.83, 3.93, 17.99], [-3.41, 11.75, 18.11], [-6.89, 5.24, 18.29], [3.05, 8.25, 18.56], [-3.04, 7.49, 18.43], [0.96, 9.58, 18.83], [-9.01, 6.46, 18.87], [-1.23, 10.72, 19.07], [-2.81, 3.72, 19.41], [-4.52, 5.82, 19.44], [-3.43, 9.85, 19.62], [-6.68, 7.18, 19.71], [-1.42, 8.31, 19.87], [-1.18, 8.73, 31.26], [-1.42, 12.31, 31.19], [-1.59, 12.06, 28.14], [-0.94, 9.07, 28.18], [-4.83, 11.32, 24.85], [-1.38, 12.35, 24.67], [-1.34, 12.66, 21.27], [-0.5, 9.65, 21.82], [-3.95, 4.82, 31.26], [-4.19, 8.39, 31.19], [-4.36, 8.14, 28.14], [-3.71, 5.15, 28.18], [-7.64, 7.43, 25.02], [-4.2, 8.36, 24.75], [-4.43, 8.01, 21.34], [-3.54, 4.96, 21.79], [-4.87, 11.34, 31.26], [-5.12, 14.92, 31.19], [-5.28, 14.67, 28.14], [-4.63, 11.68, 28.18], [2.56, 6.14, 24.95], [-5.13, 14.92, 24.84], [-5.26, 14.55, 21.65], [-4.28, 11.62, 21.71], [-7.64, 7.43, 31.26], [-7.88, 11.0, 31.19], [-8.05, 10.75, 28.14], [-7.4, 7.76, 28.18], [-0.22, 2.22, 24.87], [-7.84, 11.02, 24.75], [-7.69, 11.1, 21.3], [-7.7, 8.05, 21.96], [2.51, 6.12, 31.26], [2.27, 9.69, 31.19], [2.1, 9.45, 28.14], [2.75, 6.46, 28.18], [-1.21, 8.8, 24.93], [2.32, 9.68, 24.82], [2.59, 9.48, 21.28], [2.67, 6.39, 21.77], [-0.26, 2.21, 31.26], [-0.5, 5.78, 31.19], [-0.67, 5.53, 28.14], [-0.01, 2.54, 28.18], [-3.91, 4.8, 24.95], [-0.48, 5.87, 24.82], [-0.62, 5.96, 21.59], [0.27, 2.91, 21.69]], "relaxed_positions_A": [[-0.66, 4.23, 7.14], [-7.58, 11.17, 7.16], [-5.22, 13.85, 7.26], [-5.84, 9.53, 7.32], [4.12, 7.81, 7.42], [1.67, 4.99, 7.61], [1.16, 2.66, 7.83], [-0.24, 6.53, 7.82], [-8.04, 8.97, 8.17], [-5.56, 11.68, 8.46], [3.82, 5.54, 8.35], [-3.81, 9.97, 8.56], [1.99, 7.31, 8.48], [-10.29, 8.19, 8.62], [0.06, 4.54, 9.39], [-8.26, 11.21, 9.48], [-2.07, 5.92, 9.67], [-5.99, 9.6, 9.74], [4.16, 7.44, 9.86], [0.08, 6.93, 10.17], [0.67, 2.36, 10.34], [2.24, 5.62, 10.35], [-4.43, 11.39, 10.67], [-6.6, 12.48, 10.75], [-8.23, 9.24, 10.97], [-10.35, 7.84, 11.19], [-6.2, 7.82, 11.26], [-4.08, 9.2, 11.59], [0.37, 4.57, 11.79], [2.52, 3.59, 11.86], [-1.87, 5.59, 12.12], [-6.22, 10.29, 12.08], [4.23, 6.85, 12.25], [0.08, 7.44, 12.59], [0.89, 1.85, 12.76], [2.08, 5.87, 12.92], [-4.09, 11.25, 13.09], [-6.86, 12.34, 13.25], [-6.03, 8.23, 13.59], [-2.08, 7.34, 13.77], [-7.95, 9.88, 13.78], [-0.24, 5.53, 14.02], [1.45, 3.82, 14.12], [-3.8, 9.02, 14.28], [3.92, 6.56, 14.62], [-5.78, 10.48, 14.62], [-5.19, 12.92, 14.99], [0.07, 7.75, 15.11], [1.13, 1.61, 15.2], [1.73, 5.95, 15.45], [-0.74, 3.47, 15.5], [-7.42, 12.11, 15.63], [-5.49, 8.42, 15.96], [-5.42, 15.13, 16.14], [-7.61, 9.78, 16.32], [-0.52, 5.8, 16.48], [1.46, 3.5, 16.63], [-5.45, 10.78, 16.96], [3.49, 6.31, 17.1], [-0.5, 1.65, 17.07], [1.14, 7.48, 17.39], [-9.34, 8.55, 17.51], [-5.44, 13.11, 17.77], [-7.57, 11.75, 18.01], [-0.65, 3.91, 18.04], [1.44, 5.31, 18.3], [-5.19, 8.58, 18.45], [-5.74, 15.39, 18.59], [-7.45, 9.49, 18.87], [-0.91, 6.18, 18.86], [1.46, 2.94, 19.02], [-5.52, 11.15, 19.36], [3.76, 5.87, 19.46], [-0.78, 1.99, 19.49], [1.18, 7.26, 19.81], [-9.58, 8.54, 20.08], [-3.43, 12.06, 7.14], [0.72, 11.17, 7.16], [-2.45, 6.02, 7.26], [2.46, 9.53, 7.32], [-4.19, 7.81, 7.42], [-6.64, 4.99, 7.61], [-1.61, 10.49, 7.83], [-8.54, 6.53, 7.82], [0.26, 8.97, 8.17], [-2.79, 3.85, 8.46], [-4.49, 5.54, 8.35], [-1.04, 2.14, 8.56], [-6.32, 7.31, 8.48], [-1.98, 8.19, 8.62], [-2.71, 12.37, 9.39], [0.04, 11.21, 9.48], [-4.84, 13.75, 9.67], [2.31, 9.6, 9.74], [-4.15, 7.44, 9.86], [-8.22, 6.93, 10.17], [-2.1, 10.19, 10.34], [-6.06, 5.62, 10.35], [-1.67, 3.56, 10.67], [-3.83, 4.65, 10.75], [0.08, 9.24, 10.97], [-2.04, 7.84, 11.19], [2.11, 7.82, 11.26], [-1.31, 1.37, 11.59], [-2.4, 12.4, 11.79], [-0.24, 11.42, 11.86], [-4.64, 13.42, 12.12], [-3.45, 2.46, 12.08], [-4.08, 6.85, 12.25], [-8.23, 7.44, 12.59], [-1.88, 9.68, 12.76], [-6.23, 5.87, 12.92], [-1.32, 3.41, 13.09], [-4.09, 4.51, 13.25], [2.28, 8.23, 13.59], [-4.85, 15.17, 13.77], [0.35, 9.88, 13.78], [-3.01, 13.36, 14.02], [-1.32, 11.65, 14.12], [-1.03, 1.19, 14.28], [-4.42, 6.55, 14.6], [-3.01, 2.65, 14.65], [-2.42, 5.13, 14.92], [-8.27, 7.73, 15.14], [-1.63, 9.45, 15.21], [-6.59, 5.95, 15.46], [-3.45, 11.27, 15.48], [-4.62, 4.31, 15.67], [2.83, 8.4, 15.98], [-2.76, 7.37, 16.09], [0.7, 9.79, 16.32], [-3.26, 13.57, 16.52], [-1.31, 11.34, 16.66], [-2.7, 2.82, 17.12], [-4.91, 6.37, 17.16], [-3.21, 9.54, 17.19], [-7.18, 7.47, 17.4], [-1.0, 8.44, 17.44], [-2.76, 5.26, 17.5], [-4.83, 3.91, 18.03], [-3.42, 11.76, 18.13], [-6.89, 5.24, 18.38], [3.08, 8.34, 18.54], [-3.01, 7.49, 18.48], [0.92, 9.54, 18.88], [-9.06, 6.43, 18.87], [-1.25, 10.7, 19.08], [-2.79, 3.73, 19.41], [-4.52, 5.83, 19.47], [-3.43, 9.82, 19.67], [-6.78, 7.23, 19.75], [-1.34, 8.32, 19.9], [-1.23, 8.64, 31.31], [-1.47, 12.21, 31.25], [-1.64, 11.96, 28.19], [-0.99, 8.98, 28.23], [-4.87, 11.28, 24.98], [-1.43, 12.27, 24.78], [-1.37, 12.76, 21.31], [-0.5, 9.76, 21.83], [-4.0, 4.72, 31.31], [-4.24, 8.3, 31.25], [-4.41, 8.05, 28.19], [-3.76, 5.06, 28.23], [-7.64, 7.37, 25.09], [-4.2, 8.32, 24.9], [-4.47, 7.97, 21.36], [-3.55, 4.9, 21.82], [-4.92, 11.25, 31.31], [-5.16, 14.82, 31.25], [-5.33, 14.57, 28.19], [-4.68, 11.59, 28.23], [2.53, 6.05, 25.08], [-5.13, 14.88, 24.86], [-5.24, 14.48, 21.62], [-4.25, 11.54, 21.78], [-7.69, 7.33, 31.31], [-7.93, 10.91, 31.25], [-8.1, 10.66, 28.19], [-7.45, 7.67, 28.23], [-0.25, 2.19, 24.93], [-7.89, 10.92, 24.93], [-7.67, 11.2, 21.17], [-7.6, 8.21, 22.07], [2.46, 6.03, 31.31], [2.22, 9.6, 31.25], [2.05, 9.35, 28.19], [2.7, 6.37, 28.23], [-1.21, 8.75, 25.0], [2.28, 9.62, 24.94], [2.59, 9.49, 21.25], [2.72, 6.42, 21.91], [-0.31, 2.11, 31.31], [-0.55, 5.69, 31.25], [-0.72, 5.44, 28.19], [-0.06, 2.45, 28.23], [-3.94, 4.74, 25.03], [-0.51, 5.79, 24.89], [-0.62, 5.96, 21.62], [0.3, 2.94, 21.74]], "largest_force_eV_per_A": 0.055}, "notes_on_the_results": {"warnings": ["Bi has few states at its Fermi level, which its faces, strain or doping can therefore move, and it's calculated without spin–orbit coupling. On this k-mesh its slab shows a gap of 0.24 eV, within which that level is unsure, and the standard errors allow half of it."]}, "run_times": ["structure search with the learned potential PET-MAD and D3 (200 atoms): 577 s on 16 vCPUs (AMD EPYC).", "r²SCAN+rVV10 relaxation of a slab in our DFT code, 7 runs (48 to 200 atoms): 59 to 1,260 s each on 16 vCPUs (AMD EPYC, Intel Xeon).", "r²SCAN+rVV10 single point of a slab in our DFT code, 3 runs (200 atoms): 537 to 702 s each on 60 vCPUs (Intel Xeon).", "r²SCAN+rVV10 single point of a slab in our DFT code, 4 runs (48 to 152 atoms): 60 to 521 s each on 16 vCPUs (AMD EPYC)."]}